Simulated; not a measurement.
{"formula": "SrBiO2Br", "space_group": "Cmcm", "property": "point defect", "of": {"defect": "F on O's site"}, "method": {"name": "HSE06 supercell at one k-point, with the atoms held where r²SCAN left them after a search in PBEsol, and corrected for its size", "program": "VASP 6.6.1, with our DFT code for the band gap and the permittivities, and pydefect 0.10.1 for the correction"}, "notes": ["Charges from +1 to −3 were calculated, in a supercell of 60 atoms whose images lie 11.3 Å apart. There, at one mean-value k-point, away from Γ, VASP relaxed 20 defect structures with PBEsol, and then, with r²SCAN, the best at each charge that the defect held. A relaxation stops, often at its first step in the second functional, once it is predicted to gain under 4 meV more in the first or 8 meV in the second, and that gain is counted. One that runs out of steps may have up to 50 meV left. The size correction (after Kumagai and Oba) uses a static permittivity of 9.1 to 16.6 by axis.", "Only the nearest neighbours are listed, so longer bonds may be left out.", "In such a compound of Bi, HSE06's gap may be too wide as well as too narrow, and the levels' depths err with it.", "The remaining notes are on the crystal's structure and ground state.", "With spin–orbit coupling a gap in r²SCAN is usually too narrow, so it needn't be nearer the real one than the gap without."], "caution": "Some of these results are doubtful; see the notes after them.", "structure": {"cell": {"a": 5.8, "b": 12.925, "c": 5.674}, "sites": [["Sr", "4c", 0, 0.1029, 0.25], ["Bi", "4c", 0, 0.4217, 0.25], ["O", "8e", 0.268, 0, 0], ["Br", "4c", 0, 0.7555, 0.25]], "relaxed_in": "r²SCAN", "starting_structure": "a measured one from the Crystallography Open Database"}, "values": {"host_band_gap_eV": 4.25, "stable_charges": [1, -1], "further_charges_may_be_stable": true, "transition_levels": [{"charges": "+1/-1", "above_valence_band_eV": 3.39, "below_conduction_band_eV": 0.86}]}, "ground_state": {"method": "r²SCAN", "program": "our DFT code", "energy_above_hull_meV_per_atom": 0, "magnetic_order": "none"}, "notes_on_the_results": {"notes": ["VASP then ran HSE06 on six of the defect's structures and on the perfect cell, with the atoms held. Those are the states that were stable in r²SCAN or might become so, and the hybrid hasn't tested any other charge. The valence-band top is the perfect cell's highest level, moved by r²SCAN's step from its k-point to the true top, and the gap of 4.3 eV is HSE06's by our DFT code. These values leave out spin–orbit coupling, which narrows the ground state's gap by 0.23 eV.", "The study in r²SCAN has these doubts. A charge more negative than −1 would be unusual for this defect, and isn't counted. Its last electrons may be trapped on the host's atoms beside it. By this method an electron also traps itself in the perfect crystal, by 0.17 eV, so no more than the rest of its depth binds it to the defect. Whether a charge more negative than −1 is stable isn't known, since that turns on an energy that this method can't give. The hybrid ran only on its structures, so a level beside a charge of −2 isn't settled here either.", "As the Fermi level rises through the gap, the defect's charge seems to go from +1 to −1, then −2. (+1/−1) lies 3.39 eV above the valence-band top and 0.86 eV below the conduction-band bottom. It takes more than one electron at once (negative U), and there the charge 0 lies 0.13 eV higher. (−1/−2) isn't settled, and came out 4.14 eV above the valence-band top and 0.11 eV below the conduction-band bottom.", "Counting from the valence-band top, the study from r²SCAN's energies, in the same gap, has (+1/0) at 3.03 eV; (0/−1) unsettled at 3.73 eV; (−1/−2) at 4.15 eV. That study's energy at a charge of 0 isn't plain r²SCAN's, whose self-interaction tends to spread a carrier. The trapped electron's energy is taken from its orbital, as calculated in the same structure without that carrier. Not all of that study's levels are settled.", "At a charge of +1, it has 2 Bi at 2.44 Å, 2 Sr at 2.49 Å and 4 O at 2.70 to 2.95 Å, where O had 2 Bi at 2.20 Å, 2 Sr at 2.49 Å and 4 O at 2.69 to 3.11 Å. At a charge of −1, it has 2 Sr at 2.31 to 2.42 Å, 1 Bi at 2.43 Å and 2 O at 2.58 to 2.67 Å, where O had 2 Bi at 2.20 Å, 2 Sr at 2.49 Å and 1 O at 2.84 Å (of which 1 Bi is now 3.63 Å away), and lies 1.5 Å off the site. At a charge of −2, with one unpaired electron and 65% of the atoms' spin on two Bi, it has 2 Sr at 2.33 to 2.41 Å, 1 Bi at 2.45 Å and 2 O at 2.57 to 2.71 Å, where O had 2 Bi at 2.20 Å, 2 Sr at 2.49 Å and 1 O at 2.84 Å (of which 1 Bi is now 3.69 Å away), and lies 1.5 Å off the site.", "With self-interaction taken out, the study in r²SCAN traps an electron 1.23 eV from the conduction-band bottom, at a charge of 0. Methods can differ by half an eV or more on such a carrier, even on one structure.", "That near the conduction-band bottom, and at so high a charge, (−1/−2) may not lie in the gap at all, given the error of the correction for the cell's size.", "The remaining notes are on the crystal's structure and ground state.", "Without spin–orbit coupling, a wide gap in r²SCAN of an oxide of Bi is typically within about 10% of the measured edge of absorption."], "on_the_method": {"known_error": "Twenty donors' levels were 0.13 eV from measured ones on average, but the eight deeper than 0.1 eV were 0.3 off and the worst 1.2."}}, "run_times": {"this_property": ["Our DFT code, r²SCAN single point (10 atoms, 48 k-points): 7 s on 4 vCPUs (AMD EPYC).", "Our DFT code, HSE06 single point with band energies (10 atoms, 36 k-points, bands at 2 k-points): 43 s on 16 vCPUs (Intel Xeon).", "Our DFT code, r²SCAN single point with band energies (10 atoms, 90 k-points, bands at 4 k-points): 9 s on 4 vCPUs (Intel Xeon).", "Our DFT code, r²SCAN DFPT Γ-point phonons, permittivity and Born charges with their ground state (10 atoms, 48 k-points, further k-points of its own for the field's response): 22 s on 16 vCPUs (AMD EPYC).", "pydefect, finite-size charge corrections, 30 runs: 2 to 4 s each on 4 vCPUs, summing to 68 s.", "Its runs, timed or not, include those on the perfect crystal, and the semilocal search for the defect's structures."]}}